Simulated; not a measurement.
{"formula": "TlAgSnF6", "space_group": "P312", "property": "Mössbauer parameters", "of": {"nucleus": "119Sn"}, "method": {"name": "r²SCAN", "program": "dft", "known_error": "In our tests its isomer shifts missed 27 measured ones by 0.12 mm/s on average, and its splittings were typically a quarter off, and too large for tin(II)."}, "notes": ["The parameters are for atoms at rest. Velocities are for the γ ray of 23.87 keV. The splitting has the sign of eQVzz, for the excited level's tabulated quadrupole moment Q of −132 mb (Stone, IAEA, INDC(NDS)-0833, 2021).", "The isomer shift is against CaSnO₃ or SnO₂, from the density at the nucleus by a straight line that is fitted to the measured shifts of 27 sites. How well it ranks similar crystals hasn't been tested.", "Spin–orbit coupling is left out, which can move the gradients at and beside Tl and Sn. In our tests it moved some heavy elements' by next to nothing, and Bi's in Bi₂Se₃ by over half.", "The remaining notes are on the crystal's structure and ground state.", "r²SCAN puts Cu's and Ag's filled d levels too high, so such a compound's gap is typically 1 to 2 eV too narrow, and can close.", "With spin–orbit coupling a gap in r²SCAN is usually too narrow, so it needn't be nearer the real one than the gap without."], "structure": {"cell": {"a": 6.058, "c": 5.433}, "sites": [["Tl", "1a", 0, 0, 0], ["Ag", "1d", "1/3", "2/3", 0.5], ["Sn", "1f", "2/3", "1/3", 0.5], ["F", "6l", 0.4016, 0.0587, 0.7053]], "relaxed_in": "r²SCAN", "starting_structure": "a calculated one from the Alexandria database"}, "values": {"sites": {"Sn": {"isomer_shift_mm_per_s": -0.23, "quadrupole_splitting_mm_per_s": -0.14, "Vzz_1e21_V_per_m2": 1.67, "asymmetry": 0, "Vzz_axis": "along c"}}}, "ground_state": {"method": "r²SCAN", "program": "dft", "energy_above_hull_meV_per_atom": 22, "magnetic_order": "none"}, "notes_on_the_results": {"notes": ["By Löwdin's projections, Sn's valence shell holds 0.73 s and 1.23 p electrons, of which the p orbital along the axis of Vzz holds 0.40 electrons, and the two across it 0.42 each on average. These counts move charge from anions to cations, so they compare only between sites with like neighbours, and to about 0.03 electron. In our tests an imbalance of under 0.2 electron followed the gradient poorly. In a few test crystals an s electron was worth about +3.6 mm/s of shift, and a p electron −0.4."]}, "run_times": {"this_property": ["r²SCAN single point with electric field gradients (9 atoms, 252 k-points): 22 s on 4 vCPUs (Intel Xeon).", "r²SCAN single point (9 atoms, 252 k-points): 27 s on 4 vCPUs (Intel Xeon).", "Together these used 3.3 vCPU-minutes."]}}